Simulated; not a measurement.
{"material": "amorphous Ge₅Se₉₅", "nominal_atomic_percent": {"Ge": 5.0, "Se": 95.0}, "how_its_cells_were_made": "A learned potential (a NEP) cooled 6 melts of about 100 atoms (starting temperature 1200 K) at 0.7 K/ps, under 0.3 GPa, and another, PET-MAD, annealed them. VASP, in r²SCAN+rVV10 without spin, then relaxed each glass's atoms and volume at 0 K. The melts were cooled under a load, which was chosen to bring six trial glasses near their measured densities. So fast a quench leaves more disorder than a real glass has, and the composition may really crystallise or unmix.", "cell": "Number 3 of 6. One cell's values scatter about the glass's.", "atoms_in_the_cell": {"Ge": 5, "Se": 95}, "structure": {"method": "A learned potential's quench, last relaxed in r²SCAN+rVV10 by our DFT code.", "cubic_cell_side_angstrom": 14.601, "positions_angstrom": {"Ge": [[13.85, 13.78, 5.4], [3.46, 5.12, 7.45], [1.09, 12.98, 8.2], [13.86, 1.56, 2.38], [14.07, 9.29, 1.53]], "Se": [[3.61, 8.58, 7.83], [9.6, 4.46, 0.39], [3.35, 14.45, 10.59], [4.86, 14.54, 2.29], [12.62, 10.58, 10.69], [1.6, 10.49, 10.41], [13.73, 4.85, 9.08], [12.48, 6.78, 14.32], [9.14, 3.22, 5.15], [2.99, 8.7, 1.91], [14.38, 9.13, 11.24], [5.21, 1.49, 13.04], [6.89, 13.74, 8.8], [4.85, 6.17, 11.23], [6.57, 3.11, 2.29], [11.95, 0.34, 6.31], [5.73, 12.53, 11.78], [9.96, 5.07, 2.63], [6.43, 2.02, 7.41], [9.15, 8.08, 14.23], [5.45, 12.14, 5.87], [13.11, 10.98, 0.16], [9.77, 8.58, 9.01], [0.16, 7.3, 0.4], [5.53, 12.74, 14.12], [12.97, 7.14, 6.12], [12.23, 2.5, 3.81], [6.74, 3.36, 13.34], [2.4, 3.85, 13.09], [12.88, 2.07, 11.31], [3.12, 14.23, 3.81], [10.72, 6.4, 6.02], [1.03, 5.34, 10.37], [3.81, 2.6, 14.53], [0.29, 10.86, 7.48], [12.25, 4.75, 3.03], [9.53, 12.29, 6.52], [1.33, 2.79, 2.3], [10.91, 12.95, 2.18], [8.05, 11.72, 8.19], [9.47, 8.28, 6.71], [6.21, 3.8, 6.05], [10.94, 0.75, 11.1], [7.3, 7.33, 4.09], [0.84, 0.55, 13.99], [9.06, 1.77, 6.83], [12.6, 5.89, 12.18], [6.91, 11.03, 4.43], [7.45, 4.45, 10.01], [2.87, 4.12, 9.56], [14.51, 13.85, 10.08], [10.53, 9.14, 12.62], [3.4, 12.82, 8.83], [13.25, 0.93, 0.15], [2.11, 7.01, 6.94], [0.51, 11.46, 13.61], [8.49, 0.74, 0.72], [4.99, 6.06, 1.27], [0.8, 4.66, 3.6], [5.76, 5.76, 7.38], [11.28, 13.32, 7.83], [9.43, 4.91, 8.86], [6.29, 1.28, 3.65], [9.62, 12.6, 13.35], [3.44, 12.06, 4.64], [3.13, 6.06, 12.96], [3.19, 8.78, 10.13], [11.59, 13.48, 12.47], [10.23, 2.21, 0.11], [3.11, 3.29, 5.97], [5.93, 10.57, 0.35], [13.65, 11.43, 5.51], [6.96, 7.42, 1.81], [14.12, 13.9, 3.07], [1.43, 1.07, 9.99], [8.45, 3.21, 11.83], [9.12, 10.84, 11.85], [7.98, 6.57, 12.91], [4.81, 4.62, 3.02], [12.97, 3.63, 13.06], [9.87, 10.84, 1.79], [10.74, 9.69, 3.64], [11.66, 10.06, 8.63], [1.55, 13.12, 0.31], [0.81, 3.79, 5.78], [13.23, 7.07, 8.43], [9.17, 14.37, 2.78], [10.38, 2.81, 8.62], [7.53, 14.0, 11.0], [3.93, 9.4, 14.49], [1.15, 0.01, 6.5], [6.23, 7.89, 11.92], [1.34, 10.19, 2.71], [5.94, 8.93, 5.09], [12.31, 8.18, 2.74]]}}, "density": {"method": "The volume that VASP's r²SCAN+rVV10 gave after the learned potential's quench.", "known_error": "It was about 4% under the measured density in 32 chalcogenide glasses and films.", "g_per_cm3": 4.2}, "thermal_conductivity": {"method": "Calculated by the harmonic theory of Allen and Feldman, in r²SCAN+rVV10 without spin, by our plane-wave PAW DFT code. That relaxed the cell's atoms again at its volume, to 0.003 eV/Å, and found its force constants by perturbation theory, at 300 eV and Γ. They were interpolated to 4×4×4 wavevectors, with the long-ranged forces of the Born charges. A mode's diffusivity sums its couplings to the others by the heat flux, and we gave that sum's delta function a Gaussian's standard deviation of 0.34 meV, which is four spacings of the lower half of the modes. The modes have Bose–Einstein statistics, and the structure is frozen at every temperature. Anharmonicity, the long free paths of sound waves, any electrons' heat and a film's interfaces are left out.", "known_error": "It usually reads low, and it failed its check on changes. For about 35 chalcogenide glasses and films at room temperature, it gave a median of about 0.75 of the measured value, and 0.6 to 1.15 for eight in ten. Most bulk selenides read about 0.7, as did Ge₂Sb₂Te₅, the best-measured film, while one laboratory's films and two Te-rich glasses mostly read high. It followed the changes among bulk Ge–Ga–Se glasses, but among like tellurides it did worse than assuming none. Other temperatures are unchecked, and many such glasses soften or crystallise below 600 K.", "at_300_k_w_per_m_k": 0.131, "along_x_y_and_z_at_300_k_w_per_m_k": [0.142, 0.134, 0.117], "by_temperature_w_per_m_k": {"100 K": 0.122, "150 K": 0.127, "200 K": 0.129, "250 K": 0.131, "300 K": 0.131, "400 K": 0.132, "500 K": 0.132, "600 K": 0.132}}, "dielectric_response": {"method": "Perturbation theory in r²SCAN+rVV10 by our DFT code, on one shifted k-point, with the ions' part from the harmonic modes at Γ. One soft mode can dominate that part in a cell.", "known_error": "These weren't checked against measurements, and defect levels in a quenched cell's gap can inflate them. In 99 chalcogenide cells the electronic constant was a median 6% above that of a method in VASP, and the static one 9%.", "electronic_dielectric_constant": 7.15, "static_dielectric_constant": 8.44, "mean_born_charges_e": {"Ge": 2.47, "Se": -0.13}}, "run_times": ["r²SCAN+rVV10 relaxation, perturbation theory with a field and Allen–Feldman sums in our DFT code (100 atoms): 1,170 s on 16 vCPUs (AMD EPYC)."]}